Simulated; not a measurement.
{"formula": "ZrVB2", "space_group": "Amm2", "property": "magnetic moments under pressure", "method": {"name": "r²SCAN, from cells of slightly less and more volume with the shape and atoms relaxed, at 0 K", "program": "dft", "known_error": "In our tests of r²SCAN on three strongly magnetic metals, the net moment's fall with pressure was within 12% of the measured one in two of them, but three times too small in YFe₂, and in 29 crystals whose d ln m/d ln V was 1 or more, another meta-GGA found no magnetic order in half, and typically differed by a factor of two in the rest."}, "caution": "The crystal's structure or ground state is in some doubt; see the notes after the results.", "structure": {"cell": {"a": 3.093, "b": 3.275, "c": 8.99}, "sites": [["Zr", "2a", 0, 0, 0], ["V", "2b", 0.5, 0, 0.2853], ["B", "2a", 0, 0, 0.7136], ["B", "2b", 0.5, 0, 0.6144]], "relaxed_in": "r²SCAN", "starting_structure": "a guess, made by putting other elements into a known structure and scaling its cell"}, "values": {"log_moment_slope_with_log_volume": 4.49, "hydrostatic_bulk_modulus_GPa": 199}, "ground_state": {"method": "r²SCAN", "program": "dft", "energy_above_hull_meV_per_atom": 142, "magnetic_order": "antiferromagnetic"}, "notes_on_the_results": {"notes": ["With 2% less and more volume (steps of 0.02 in ln V), and the shape and atoms relaxed, in the same magnetic order, the pressure changes by +4.16 and −3.79 GPa, which is a bulk modulus of 199 GPa. Each 1% of volume changes a by 0.27%, b by 0.34% and c by 0.39%.", "The integral of the spin density's size, which is 0.26 μB per atom, changes by −8.67% when squeezed and by +9.31% when stretched, so d ln m/d ln V is 4.49.", "The remaining notes are on the crystal's structure and ground state.", "Only some starts reach its moments, and DFT often gives such a metal moments that the real one lacks, so this one's may not be real."]}, "run_times": {"this_property": ["r²SCAN relaxation in a fixed cell, 7 runs (8 atoms, 968 k-points, spin-polarised): from 29 s to 93 s (both of those: 3 steps) on 16 vCPUs, summing to 7.3 min."]}}